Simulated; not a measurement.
{"film": "amorphous In–Ga–Zn oxide (In:Ga:Zn = 2:1:3)", "defect": "one added H", "method": "Plane-wave PAW DFT in VASP 6.6.1, with the potentials In_d, Ga_d_GW, Zn, O and H, at 450 eV, in a periodic amorphous cell of about 72 metal atoms, made self-consistent at the one k-point (¼, ¼, ¼). Each run begins with a rough one in PBEsol, which in a charged cell gives a BRMIX warning, as it starts from neutral atoms. Every run is a single point at a structure that r²SCAN relaxed in our DFT code, in a cell that a learned potential had quenched. A defect's structure is a minimum from a search about one site. It needn't be the lowest there, nor its charge the stable one. The cell has one defect for about 100 O, and a uniform background cancels any charge. Its O are matched to the perfect film's by the least movement, which also names any vacant site, and a distance from the defect is from the nearest of that site and its H. r²SCAN and LAK are meta-GGAs, and HSE06 is a screened hybrid. A shift is a core electron's binding energy, as XPS sees it, less its element's mean in the perfect cell. An initial-state shift has no hole, and is that of the depth of r²SCAN's 1s level, for the metals too. A shift with the hole comes from the cost in total energy of taking an electron from one atom's O 1s, In 3d, Ga 2p or Zn 2p shell and out of the cell, while the valence electrons relax, without spin, and the atoms and the other core electrons are held. That cost less the 1s level's depth is set against its mean over eight O, or two atoms of that metal, drawn at random from the perfect cell, and the difference is added to the initial-state shift. A defect's cell is aligned with the perfect one on the levels of the half of the atoms that lie furthest from the defect. The atoms described are any hydroxyl's O, the nearest metal to any H on metal and, where electrons are trapped, the nearby metal or pair of metals whose spheres gain most s electrons in r²SCAN. Beside an H, those must also match the metals that hold the electrons in our DFT code. If that leaves no O or no metal, the most changed one is added, which is that within 4 Å whose 1s level the defect moves most, up or down. In, Ga and Zn count as bonded to O within 2.65, 2.35 and 2.5 Å, and to H within 2.45, 2.2 and 2.25, and H to O within 1.3.", "film's_making": "The film is modelled by 7 cubic, periodic and stoichiometric cells of 162 atoms, with no surface and no hydrogen of their own. A learned potential cooled each from a melt, at 10 K/ps from 1,900 to 700 K, at no pressure. 3 more of this film's cells were dropped for beginning to crystallise. r²SCAN relaxed the cells to zero pressure, though a cube keeps a shear stress of about 1 GPa, and aged them: it put a vacancy (neutral, and +2) or a proton at each O, or a hydride beside each metal atom, relaxed, undid that and relaxed again, and kept any form that was over 0.04 eV lower with no O–O or metal–metal bond. A wider search can still find lower ones. A sputtered or ALD film isn't made so, and its structure may differ.", "known_errors": "An initial-state shift can have the wrong sign beside a defect: in our first 450 or so defects, r²SCAN's hole added 0.4 to 1.0 eV at a hydroxyl, and took 0.3 to 1.0 eV from a metal with trapped electrons, 0.2 ± 0.1 from a hydride's metal and 0.1 ± 0.2 from an O beside a vacancy. Beside a charged defect that was alone, with no free carriers, the shifts would be roughly 0.2 eV higher for each positive charge and lower for each negative one, which can be 100% of them, and that isn't added. The few drawn atoms leave the zero of the shifts with a hole unsure by about 0.04 eV, or 8% of a shift of 0.5 eV. In five defects' cells, a cutoff of 600 eV or four k-points moved r²SCAN's shifts by at most 0.01 eV, or 2% of their mean size. Between gases, such shifts were within about 5% of those of PySCF with all electrons, though each metal had only two or three gases. No larger cell was tried, and no second code has repeated a film.", "lab_check": "Against hydroxyls' measured O 1s shifts in eight crystalline hydroxides and oxyhydroxides, r²SCAN's were 14% (0.16 eV) off on average, mostly too small, which passes our bar of 25%. LAK's and HSE06's were 12% off. In amorphous InGaZnO₄, ZnGa₂O₄ and ZnAl₂O₄, seven separations of O 1s from a metal's line, less the same in that metal's own oxide, were 92% (0.23 eV) off in r²SCAN, which misses that bar, though the sources themselves scatter by 0.1 to 0.3 eV. The shifts of metal–metal bonds in GaSe and InSe had the right sign and were 33% too small, but are too few for a test. No shift at a vacancy or a hydride was checked.", "series": "XPS shifts: added H atoms in amorphous In–Ga–Zn oxide (In:Ga:Zn = 2:1:3)", "cell": {"name": "cell 7, site 161", "atoms_with_no_defect": "In24 Ga12 Zn36 O90", "side_Å": 12.76, "film's_density_g/cm³": 6.06}, "charge": "−1", "hydrogen_is": "a hydroxyl", "atoms_within_4_Å_of_the_defect_or_described_below,_by_their_numbers_in_this_cell,_xyz_in_Å": "H 162: 0.00 0.00 0.00; O 113: -0.38 0.88 -0.19; O 94: 0.93 -1.66 -0.52; Zn 36: -1.43 0.70 -1.90; O 150: -0.13 -0.07 2.47; In 20: 1.31 2.07 -1.05; Zn 43: 0.42 -1.36 -2.32; O 96: 2.48 1.19 0.42; Zn 63: 0.25 -1.88 2.08; In 0: -1.58 1.41 2.21; O 103: -2.30 -1.17 -1.68; In 9: 1.74 0.90 2.46; In 11: 2.96 -1.05 0.20; O 137: -0.29 0.17 -3.35; O 97: -2.82 -0.22 1.84; O 161: 2.26 -1.35 2.19; O 98: -2.96 1.50 -1.15; In 21: -3.54 -0.23 -0.07; Zn 44: 0.35 -3.53 -0.28; O 149: 0.44 2.60 2.44; O 87: -1.91 3.24 1.12; Zn 47: 0.88 1.70 -3.79", "about_this_form": ["A wider search in r²SCAN has since found a lower form at this site and charge.", "Its H is bonded as at charge +1, and metals nearby trap the two further electrons. Except in Ga-rich films with no In, such forms nearly always lie over their site's form at +1 in HSE06, even with the Fermi level at the conduction edge.", "The film doesn't go back once this defect is undone, so its changes include a lasting rearrangement."], "atoms": [{"line": "O 1s of atom 113", "is": "a hydroxyl's O", "neighbours_(and_how_many_O_each_metal_has)": "Zn at 2.01 Å (4 O), In at 2.24 Å (4 O); H at 0.977 Å", "from_the_defect_Å": 0.98, "in_the_perfect_film": "Zn at 2.00 Å (4 O), In at 2.07 Å (6 O), Zn at 2.10 Å (4 O), In at 2.19 Å (5 O)", "moved_from_there_Å": 2.1, "initial-state_shift_in_r²SCAN_eV": 0.22, "of_which_the_change_from_the_perfect_film_eV": 0.26, "shift_with_the_hole_eV": {"r²SCAN": 0.66, "LAK": 0.8, "HSE06": 0.64}}, {"line": "In 3d of atom 20", "is": "a metal with a share of the trapped electrons", "neighbours": "O at 2.07, 2.24, 2.24 and 2.61 Å; nearest metal Zn at 2.80 Å", "from_the_defect_Å": 2.66, "in_the_perfect_film": "O at 2.07, 2.13, 2.21, 2.22, 2.28 and 2.34 Å; nearest metal In at 2.93 Å", "moved_from_there_Å": 1.46, "s_electrons_gained_in_r²SCAN": 0.21, "initial-state_shift_in_r²SCAN_eV": 0.59, "of_which_the_change_from_the_perfect_film_eV": 0.51, "shift_with_the_hole_eV": {"r²SCAN": -0.05, "LAK": -0.04, "HSE06": -0.06}}, {"line": "Zn 2p of atom 47", "is": "a metal with a share of the trapped electrons", "neighbours": "O at 1.92, 1.97 and 1.97 Å; nearest metal In at 2.80 Å", "from_the_defect_Å": 4.25, "in_the_perfect_film": "O at 1.92, 1.98, 2.01 and 2.10 Å; nearest metal Zn at 2.88 Å", "moved_from_there_Å": 0.12, "s_electrons_gained_in_r²SCAN": 0.05, "initial-state_shift_in_r²SCAN_eV": 0.74, "of_which_the_change_from_the_perfect_film_eV": 0.48, "shift_with_the_hole_eV": {"r²SCAN": 0.3, "LAK": 0.25, "HSE06": 0.31}}], "other_atoms_within_4_Å": {"columns": "the atom (and its neighbours), its distance from the defect in Å, its initial-state shift in r²SCAN, and the change in that from the perfect film, in eV", "rows": ["O 94 (InZn2, was InZn3) 1.97 0.11 0.26", "Zn 36 (4 O) 2.47 0.57 -0.30", "O 150 (In2GaZn, was In3Zn) 2.48 -0.83 -0.67", "Zn 43 (3 O, was 4 O) 2.73 0.72 0.53", "O 96 (In4) 2.79 0.55 0.39", "Zn 63 (4 O, was 5 O) 2.82 0.02 0.01", "In 0 (6 O, was 5 O) 3.06 -0.18 -0.12", "O 103 (InGaZn2, was InGaZn3) 3.08 0.54 0.04", "In 9 (6 O) 3.15 -0.53 -0.16", "In 11 (6 O) 3.15 -0.25 0.06", "O 137 (Zn4) 3.36 0.71 0.41", "O 97 (In3) 3.38 -0.63 -0.12", "O 161 (In2Zn2) 3.42 -0.28 -0.12", "O 98 (InGaZn) 3.51 -0.08 -0.30", "In 21 (5 O, was 6 O) 3.55 0.09 -0.08", "Zn 44 (4 O) 3.55 0.21 -0.01", "O 149 (In3Zn) 3.59 -0.44 0.02", "O 87 (In2Ga, was In3Ga) 3.93 -0.09 -0.39"]}, "initial-state_shifts_in_r²SCAN_of_the_cell's_89_O_other_than_a_hydroxyl's": {"mean_change_from_the_perfect_film_of_the_10_within_4_Å_eV": -0.05, "greatest_eV": {"here": 0.97, "at_the_same_sites_in_the_perfect_film": 0.89}, "number_over_+0.8_eV": {"here": 1, "at_the_same_sites_in_the_perfect_film": 1}}, "rough_addition_to_the_shifts_beside_the_defect_if_it_were_alone,_with_no_background_or_free_carriers,_as_a_point_charge_in_the_film's_calculated_static_permittivity_eV": -0.19, "mean_seconds_for_one_hole_on_16_vCPUs,_with_the_last_two_starting_from_r²SCAN's_orbitals": {"the start in PBEsol": 218, "r²SCAN": 400, "LAK": 525, "HSE06": 2566}, "run_times": ["r²SCAN ground state, with core levels and field gradients, in VASP, 2 runs (162 to 163 atoms): 465 to 655 s each on 16 vCPUs (Intel Xeon).", "single points with a core hole in r²SCAN, then LAK, then HSE06, in VASP, 3 runs (163 atoms): 3,020 to 4,525 s each on 16 vCPUs (AMD EPYC, Intel Xeon).", "LAK ground state, with core levels and field gradients, in VASP (163 atoms): 654 s on 16 vCPUs (Intel Xeon).", "HSE06 ground state, with core levels and field gradients, in VASP (163 atoms): 3,102 s on 16 vCPUs (AMD EPYC)."]}